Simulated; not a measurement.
{"formula": "Fr3RbNa2Bi2", "space_group": "P3m1", "property": "effective masses", "method": {"name": "r²SCAN+rVV10 without spin–orbit coupling or phonons, as the bare bands' conductivity masses, averaged over each edge's carriers at 300 K", "program": "The DFT code and BoltzTraP2 26.3.1"}, "notes": ["A carrier's mass is the harmonic mean over directions.", "The distance to the next band is the least at one k-point, among the states within 0.1 eV of the edge.", "The remaining notes are on the crystal's structure and ground state.", "Nearly all the compounds of Fr from which the hull is built are copies of like elements' compounds, so a missing competing phase is likelier than usual.", "Without spin–orbit coupling, the gap in r²SCAN+rVV10 of a compound of Pb, Bi or Po can be far wider than the real one, as it is in PbTe and Bi₂Te₃.", "With spin–orbit coupling a gap in r²SCAN+rVV10 is usually too narrow, so it needn't be nearer the real one than the gap without."], "caution": "Some of these results are doubtful; see the notes after them.", "values": {"electron_mass_mₑ": 0.1, "electron_masses_by_direction_mₑ": {"in the ab plane": 0.091, "along c": 0.13}, "electron_density_of_states_mass_mₑ": 0.094, "effective_density_of_conduction_states_at_300_K_per_cm3": 7.3e+17, "conduction_bottom_at": "Γ", "distance_to_the_next_conduction_band_eV": 1.61, "hole_mass_mₑ": 3.2, "hole_masses_by_direction_mₑ": {"in the ab plane": 3.0, "along c": 3.5}, "hole_density_of_states_mass_mₑ": 5.3, "effective_density_of_valence_states_at_300_K_per_cm3": 3.1e+20, "valence_top_at": "H", "distance_to_the_next_valence_band_eV": 0.0}, "structure": {"cell": {"a": 5.85, "c": 12.823}, "sites": [["Fr", "1a", 0, 0, 0], ["Fr", "1a", 0, 0, 0.3289], ["Fr", "1b", "1/3", "2/3", 0.5103], ["Rb", "1b", "1/3", "2/3", 0.8301], ["Na", "1c", "2/3", "1/3", 0.1627], ["Na", "1c", "2/3", "1/3", 0.6815], ["Bi", "1a", 0, 0, 0.6781], ["Bi", "1b", "1/3", "2/3", 0.1633]], "relaxed_in": "r²SCAN+rVV10", "starting_structure": "a guess, made by putting other elements into another crystal's structure, with its cell estimated from like compounds, by learned potentials and a fit to DFT's volumes"}, "ground_state": {"method": "r²SCAN+rVV10", "program": "dft", "energy_above_hull_meV_per_atom": 8, "magnetic_order": "none"}, "notes_on_the_results": {"notes": ["Spin–orbit coupling, which is left out, takes much of HSE06's gap, so the real masses may be far from these, and even several times lighter.", "HSE06 puts the valence top at Γ, so the holes' masses may differ from these.", "With spin–orbit coupling HSE06 leaves little or no gap, so the real crystal may be a semimetal without these band edges.", "The remaining notes are on the crystal's structure and ground state.", "Spin–orbit coupling takes the ground state's density of states at the Fermi level from 0.00 to 0.04 per eV per atom."], "on_the_method": {"known_error": "We have no test on bands as narrow as its holes', whose masses depend strongly on the functional, and whose real carriers often hop as small polarons."}}, "run_times": {"this_property": ["r²SCAN+rVV10 single point with band energies, 3 runs (8 atoms, 81 k-points): from 52 s (bands at 1 k-point) to 95 s (bands at 36 k-points) on 4 vCPUs (Intel Xeon), summing to 3.9 min.", "r²SCAN+rVV10 single point with band energies, 4 runs (8 atoms, 81 k-points): from 22 s (bands at 55 k-points) to 1.9 min (bands at 320 k-points) on 16 vCPUs (Intel Xeon), summing to 5.2 min.", "BoltzTraP2, band interpolation and Boltzmann transport (8 atoms, 6 bands, 244 irreducible k-points): 26 s on 4 vCPUs (AMD EPYC).", "Together these used 1.7 vCPU-hours."]}}